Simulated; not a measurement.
{"formula": "NbN", "space_group": "P-6m2", "property": "optical response and colour of a metal", "method": {"name": "r²SCAN", "program": "dft", "known_error": "In our tests on 21 metals, its reflectance near 633 nm missed the measured one by 4 percentage points in the median, but by 19 to 28 in copper, TiN and AuAl₂, and in an earlier test by 38 in VN."}, "notes": ["The spectrum is that of independent particles, without local fields or spin–orbit coupling. The free electrons' damping isn't calculated, but taken as 0.1 eV. The transitions between bands are smeared by 0.1 eV, and their lifetimes, which would smooth peaks and dips, are left out.", "A reflectance is a flat surface's at normal incidence, and the colour is that of its mirror reflection in daylight. They and ε are means over polarisations. The film is free-standing and has that mean ε, and the sunlight is AM1.5G. The sphere is far smaller than the wavelength, and a value for a range is a mean over photon energy.", "The remaining notes are on the crystal's structure and ground state.", "A real form can lie above another if it is made at high pressure or temperature. DFT can also misrank two forms, as r²SCAN puts rutile above anatase, and hcp Co above bcc."], "caution": "Some of these results are doubtful; see the notes after them.", "structure": {"cell": {"a": 2.953, "c": 2.877}, "sites": [["Nb", "1a", 0, 0, 0], ["N", "1d", "1/3", "2/3", 0.5]], "relaxed_in": "r²SCAN", "starting_structure": "a calculated one from the Materials Project"}, "values": {"unscreened_plasma_energy_of_free_electrons_eV": null, "polarisation_of_plasmon_and_onset": "none, as they are those of the mean ε", "lowest_plasmon_eV": null, "interband_onset_eV": null, "reflectance_percent": {"450 nm": 45, "550 nm": 44, "633 nm": 43, "650 nm": 43}, "permittivity_at_633_nm": {"ε1": 19, "ε2": 11}, "interband_ε2": {"0.5 eV": 7.9, "0.75 eV": 7.6, "1 eV": 6.7, "1.25 eV": 6.6, "1.5 eV": 8.2, "2 eV": 11, "3 eV": 18, "5 eV": 9.9}, "colour_CIELAB": {"L*": 72, "a*": 0, "b*": -2, "C*": 2}, "sunlight_absorbed_by_an_opaque_piece_percent": 57, "daylight_through_a_10_nm_film_percent": 28, "width_of_hyperbolic_range_eV": 0.0, "absorption_of_a_small_sphere_in_water_um2_per_um3": {"400 to 700 nm": 5.5, "700 to 1350 nm": 1.9}, "mean_interband_ε2_from_800_to_2500_nm": 7.3}, "ground_state": {"method": "r²SCAN", "program": "dft", "energy_above_hull_meV_per_atom": 6, "magnetic_order": "none"}, "notes_on_the_results": {"notes": ["In this method it is a semimetal, whose few free carriers depend on how the Fermi level is smeared. Their plasma energy comes out about 1.3 eV (1.4 across c and 1.1 along c), which is too rough to count as a value, and the plasmon gets none either.", "Up to 8 eV, the mean ε₂ of the transitions between bands has local peaks of 18 at 3.1 eV, 16 at 4.7 eV, 13 at 5.5 eV and 15 at 7.7 eV. It is already over 1 at 0.3 eV, the lowest energy that is looked at, so no onset is given.", "At 633 nm, depending on the polarisation, it reflects 46% across c and 38% along c, a contrast of 8 points.", "The absorption of a small sphere of it in water has no strong, clear peak between 0.5 and 5 eV, but rises to 40 μm² per μm³ by 5 eV. The sphere's plasmon needs ε₁ near −3.5 and a small ε₂.", "From 6.12 eV to 6.75 eV, ε₁ is negative for one polarisation and positive for another, and that is the widest of several such stretches. But to count as hyperbolic it has to be larger in size than ε₂ in both, and no such range is 0.05 eV wide. Within that stretch it comes nearest at 6.48 eV, where ε is 5.0 + 9.0i across c and −2.9 + 13i along c.", "The remaining notes are on the crystal's structure and ground state.", "The crystal lies 6 meV per atom above another structure of this formula, one built by analogy with a form of TaN, in space group P-62m."]}, "run_times": {"this_property": ["r²SCAN single point with independent-particle optics (2 atoms, 15×15×15 k-mesh, 14 empty bands): 9.2 min on 4 vCPUs (AMD EPYC)."]}}